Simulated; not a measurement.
{"formula": "Ru2SeS3", "space_group": "P2_1", "property": "refractive index and optical absorption", "method": {"name": "r²SCAN by independent particles, moved to HSE06's gap, without excitons, local fields, phonons or spin–orbit coupling", "program": "dft", "known_error": "In our tests on 54 crystals with direct gaps over 1.2 eV, it missed the refractive index measured below the gap by 3% on average, while Abbe numbers were about a quarter too high, and absorption near the edge was often only half the measured."}, "notes": ["The onsets share the error of HSE06's gap. In our tests on 13 compounds of Ru, Rh or Os without moments, to which it gave under 2.3 eV, HSE06's gap was always wider than the measured one, by 0.35 eV on average."], "caution": "Some of these results are doubtful; see the notes after them.", "values": {"refractive_index_at_long_wavelengths": 3.61, "electronic_permittivity": 13.0, "refractive_index_at_589_nm": 4.08, "refractive_index_at_589_nm_by_polarisation": {"at 43° from a": 4.06, "along b": 4.08, "at 42° from c": 4.12}, "birefringence_at_long_wavelengths": 0.039, "birefringence_at_589_nm": 0.061, "abbe_number": null, "onset_of_direct_absorption_at_1_per_μm_eV": 2.39, "onset_above_band_gap_eV": 0.89, "onset_of_direct_absorption_at_10_per_μm_eV": 2.87, "direct_absorption_at_589_nm_per_μm": 0.41, "efficiency_of_an_ideal_solar_cell_0.5_μm_thick_by_direct_absorption_percent": 10.9}, "structure": {"cell": {"a": 5.72, "b": 5.721, "c": 5.724, "beta": 90.69}, "sites": [["Ru", "2a", -0.0001, 0, 0.2594], ["Ru", "2a", 0.4925, 0.5082, 0.2515], ["Se", "2a", 0.1172, 0.8889, 0.8667], ["S", "2a", 0.1155, 0.6205, 0.3681], ["S", "2a", 0.3869, 0.1188, 0.3642], ["S", "2a", 0.3878, 0.3928, 0.8591]], "relaxed_in": "r²SCAN", "starting_structure": "a calculated one from the Materials Project"}, "ground_state": {"method": "r²SCAN", "program": "dft", "energy_above_hull_meV_per_atom": 25, "magnetic_order": "none"}, "notes_on_the_results": {"notes": ["Every transition is moved up by 0.75 eV, which makes the least direct gap 1.79 eV, as in HSE06. The band gap in HSE06 is 1.50 eV, and without phonons nothing is absorbed between the two.", "The transition across r²SCAN's least direct gap, at Γ, is forbidden or nearly so: its Kane energy 2|p|²/m is under 0.01 eV. The first transition at that point whose mean Kane energy is 1 eV or more lies 1.22 eV higher.", "Direct absorption that is under 1 per μm, but can still matter in a thick piece, begins at the least direct gap of 1.79 eV.", "Some polarisation reaches 1 per μm at 2.34 eV, and at 2.44 eV all of them do, a spread of 0.09 eV. The first polarisation lies at 44° from a and the last at 45° from a, 89° apart.", "Up to 9 eV, the mean ε₂, smoothed, has a peak of 28 at 4.0 eV.", "Light of 589 nm lies above the direct gap, so the index there is the real part of a complex one, which we haven't tested and which can change fast with the wavelength. The mean index rises by 0.4931 from 656 to 486 nm, for an Abbe number of 6.3, which doesn't count, since the crystal absorbs at or near those wavelengths.", "Sunlight (AM1.5G) offers 29.1 mA/cm² above the band gap of 1.50 eV, of which a film 500 nm thick on a mirror, with no reflection at its front, absorbs 10.2 by direct transitions. With only the radiative loss of a perfect absorber with that gap, a film's efficiency would be 10.9%.", "The remaining notes are on the crystal's structure and ground state.", "At its size, the gap in r²SCAN is typically 20 to 40% too narrow, by our tests, and can be under half the real one."]}, "run_times": {"this_property": ["HSE06 single point with band energies (12 atoms, 90 k-points, bands at 6 k-points): 48 s on 16 vCPUs (AMD EPYC).", "r²SCAN single point with independent-particle optics, 2 runs (12 atoms, 180 k-points): 48 s (1 k-point for the optics, 37 empty bands) and 29 min (60 empty bands) on 4 vCPUs (AMD EPYC).", "Together these used 2.2 vCPU-hours."]}}